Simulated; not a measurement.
{"formula": "K2BaSnTe4", "space_group": "I-42m", "property": "effective masses", "method": {"name": "r²SCAN+rVV10 without spin–orbit coupling or phonons, as the bare bands' conductivity masses, averaged over each edge's carriers at 300 K", "program": "The DFT code and BoltzTraP2 26.3.1", "known_error": "In our tests against HSE06 with spin–orbit coupling, r²SCAN's mean masses were 8% off for the electrons of 12 semiconductors and 13% off for the holes of nine, which were mostly too light."}, "notes": ["A carrier's mass is the harmonic mean over directions.", "The distance to the next band is the least at one k-point, among the states within 0.1 eV of the edge.", "Spin–orbit coupling on its heavy atoms can change the masses markedly.", "Coordinates of k are in the reciprocal axes of the conventional cell.", "The remaining notes are on the crystal's structure and ground state.", "Without spin–orbit coupling, a narrow gap in r²SCAN+rVV10 of a compound of Sb, Te, Hg or Tl can be too wide as well as too narrow."], "values": {"electron_mass_mₑ": 0.41, "electron_masses_by_direction_mₑ": {"in the ab plane": 0.44, "along c": 0.36}, "electron_density_of_states_mass_mₑ": 0.39, "effective_density_of_conduction_states_at_300_K_per_cm3": 6.1e+18, "conduction_bottom_at": "zone-boundary point k = (1, 0, 0)", "distance_to_the_next_conduction_band_eV": 1.57, "hole_mass_mₑ": 0.92, "hole_masses_by_direction_mₑ": {"in the ab plane": 0.66, "along c": 4.1}, "hole_density_of_states_mass_mₑ": 1.2, "effective_density_of_valence_states_at_300_K_per_cm3": 3.2e+19, "valence_top_at": "zone-boundary point k = (1, 0, 0)", "distance_to_the_next_valence_band_eV": 0.17}, "structure": {"cell": {"a": 8.402, "c": 8.339}, "sites": [["K", "4c", 0, 0.5, 0], ["Ba", "2a", 0, 0, 0], ["Sn", "2b", 0, 0, 0.5], ["Te", "8i", 0.1925, 0.1925, 0.3082]], "relaxed_in": "r²SCAN+rVV10", "starting_structure": "a calculated one from the Materials Project"}, "ground_state": {"method": "r²SCAN+rVV10", "program": "dft", "energy_above_hull_meV_per_atom": 2, "magnetic_order": "none"}, "run_times": {"this_property": ["r²SCAN+rVV10 single point with band energies, 2 runs (8 atoms, 32 k-points): 18 s (bands at 27 k-points) and 34 s (bands at 48 k-points) on 4 vCPUs (Intel Xeon).", "r²SCAN+rVV10 single point with band energies, 4 runs (8 atoms, 32 k-points): from 13 s to 20 s (both of those: bands at 320 k-points) on 16 vCPUs (AMD EPYC), summing to 67 s.", "BoltzTraP2, band interpolation and Boltzmann transport (8 atoms, 5 bands, 316 irreducible k-points): 9 s on 4 vCPUs (AMD EPYC).", "Together these used 22 vCPU-minutes."]}}